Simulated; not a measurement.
{"property": "migration barrier of a dopant or an impurity", "host": "InGaZnO4", "host_structure": "ordered crystalline", "guest": "Br", "defect": "interstitial Br", "charge": -1, "unpaired_electrons": 0, "choice_of_charge": "A rough first look in r²SCAN tried the charges +1 and −1. This one was taken as the lowest of those over part of the gap. It needn't be the stable one at a given Fermi level.", "definition": "The highest point of the lowest path that was found on which the guest can travel without end in at least one direction, counted from the defect's lowest form (a form is a relaxed local minimum), at a fixed charge and spin. As for diffusion in equilibrium, the path needn't pass through that form, though a guest that starts there has to get out of it first. The guest may take a host atom's site while that atom stays beside it (within 3.3 Å for the lowest form, unless the path has a lower one, and about 4.6 Å on the way, or 0.3 Å more in the larger cell). It leaves out the energy to form the defect, and any trapping at others.", "method": "Plane-wave PAW DFT in our DFT code, on the host's r²SCAN lattice, with the supercell fixed and all atoms free. Forms were relaxed from many starts and joined by climbing-image elastic bands, in r²SCAN at 420 eV, in 84 sites with one mean-value k-point. The search then went on from its low forms and hops in 252 sites with one mean-value k-point. In all it took 187 relaxations and 145 bands in r²SCAN. r²SCAN's barrier is from single points on the deciding structures, at 520 eV with 2×2×2 k-points. HSE06's adds to each of those the change from r²SCAN to HSE06 in the 84-site cell, where both relaxed the forms and the bands. HSE06 had no search of its own. The barrier has no spin polarisation. Single points at 420 eV, with the searches' k-points, then tested the lowest form and the highest saddle against r²SCAN's triplet and, if that lay under 2.5 eV above, against a start with opposite spins. Warnings about magnetism can come from those. A charged cell has a uniform background, and no correction, which would nearly cancel in a barrier. There is no zero-point, thermal, spin–orbit or added dispersion term.", "known_errors": "Against measured barriers of interstitials, r²SCAN missed 13 in covalent semiconductors, mostly silicon, by 0.11 eV on average (at worst 0.75 too low); 5 of H, Li and He in TiO₂, SnO₂ and In₂O₃ by 0.42 eV on average (at worst 1.15 too low); and 10 loosely measured ones, most in nitrides, by 0.43 eV on average (at worst 1.15 too low). HSE06 did about as well. None was of a halogen or in HfO₂, ZrO₂ or Al₂O₃, and a measured barrier can include trapping or be along a harder direction. The search can miss a lower form or path. A second one, with other random starts and twice the effort, moved 3 of 97 barriers by over 0.1 eV. VASP, on the same structures, came within 0.02 eV of 18 r²SCAN barriers of closed-shell defects in hosts with a gap, on average, and 0.11 at worst.", "doubts": ["Some of these results are doubtful; see the notes after them."], "migration_barrier_eV": {"r2SCAN": 1.12, "HSE06": 1.13}, "r2SCAN_barrier_is_for_travel": "along [0 1 0]", "directions": {"about": "These are r²SCAN's as relaxed, and those by extent count from form A. Directions and planes are in the conventional cell, and stand for their equivalents, which together may span more dimensions than one path does. All but the lowest had a lighter search, and so are upper bounds.", "r2SCAN_barriers_by_extent_of_travel_eV": {"along [0 1 0]": 1.12, "within the (0 0 1) plane": 1.33, "in all three dimensions": 3.47}}, "path": {"about": "Structures and energies here are r²SCAN's as relaxed, before the final single points, and energies count from form A. A letter stands for all of a form's copies by symmetry, and a hop may be taken either way. Up to five of the lowest forms are listed, with those on the path. Other atoms than those named may lie well off their sites.", "forms": {"A": {"r2SCAN_energy_eV": 0.0, "is": "Br on a site of O, with a displaced O atom 3.6 Å from it. Nearest to the guest are 1 Zn at 2.36 Å and 3 In at 2.61 to 2.67 Å."}, "B": {"r2SCAN_energy_eV": 0.13, "is": "Br 0.7 Å from a site of O, with a displaced O atom 2.6 Å from it. Nearest to the guest are 2 Zn at 2.29 to 2.47 Å, 2 Ga at 2.59 Å, 1 O at 2.59 Å and 2 O at 2.80 to 2.85 Å."}, "C": {"r2SCAN_energy_eV": 0.16, "is": "Br 0.3 Å from a site of O, with a displaced O atom 3.0 Å from it. Nearest to the guest are 2 Zn at 2.39 to 2.41 Å, 2 Ga at 2.45 to 2.64 Å and 3 O at 2.88 to 2.96 Å."}, "D": {"r2SCAN_energy_eV": 0.24, "is": "Br 0.7 Å from a site of O, with a displaced O atom 2.5 Å from it. Nearest to the guest are 1 Zn at 2.28 Å, 1 Zn at 2.51 Å, 1 O at 2.55 Å, 2 Ga at 2.55 to 2.69 Å and 2 O at 2.80 to 2.85 Å."}, "E": {"r2SCAN_energy_eV": 0.48, "is": "Br on a site of O, with a displaced O atom 3.2 Å from it. Nearest to the guest are 2 Zn at 2.39 to 2.53 Å, 2 Ga at 2.42 to 2.46 Å and 3 O at 2.90 to 2.94 Å."}, "F": {"r2SCAN_energy_eV": 0.5, "is": "Br 0.6 Å from a site of O, with a displaced O atom 2.5 Å from it. Nearest to the guest are 1 Ga at 2.23 Å, 2 Zn at 2.49 to 2.52 Å, 1 O at 2.50 Å and 1 Ga at 2.67 Å."}, "G": {"r2SCAN_energy_eV": 0.5, "is": "Br 0.3 Å from a site of O, with a displaced O atom 2.7 Å from it. Nearest to the guest are 1 Zn at 2.41 Å, 3 In at 2.54 to 2.64 Å and 3 O at 2.66 to 2.99 Å."}, "H": {"r2SCAN_energy_eV": 0.97, "is": "Br between the sites, with a displaced O atom 2.7 Å from it. Nearest to the guest are 1 Zn at 2.35 Å, 1 In at 2.51 Å, 4 O at 2.61 to 2.90 Å and 1 Zn at 2.65 Å."}}, "hops": [{"hop": 1, "between": ["G", "H"], "largest_moves": "O by 1.6 Å and Br by 1.1 Å", "r2SCAN_energies_along_it_eV": [0.5, 0.61, 0.8, 1.0, 1.12, 1.03, 0.97, 0.97], "is_the_highest": true}, {"hop": 2, "between": ["H", "H"], "largest_moves": "O by 0.9 Å, O by 0.9 Å, O by 0.9 Å and Br by 0.9 Å", "r2SCAN_energies_along_it_eV": [0.97, 1.01, 1.07, 1.01, 0.97]}, {"hop": 3, "between": ["A", "G"], "largest_moves": "O by 1.3 Å", "r2SCAN_energies_along_it_eV": [0.0, 0.11, 0.29, 0.48, 0.59, 0.58, 0.5]}, {"hop": 4, "between": ["A", "A"], "largest_moves": "O by 2.1 Å and O by 2.1 Å", "r2SCAN_energies_along_it_eV": [0.0, 0.08, 0.45, 0.63, 0.67, 0.62, 0.15, 0.0]}], "a_sequence_of_hops_that_repeats": [1, 2, 1, 3, 4, 3], "at_the_highest_saddle": "Nearest to the guest are 1 Zn at 2.34 Å, 1 In at 2.49 Å, 5 O at 2.61 to 2.90 Å and 1 In at 2.76 Å.", "r2SCAN_top_of_the_lowest_path_found_that_passes_through_B_as_relaxed_eV": 1.21}, "r2SCAN_as_relaxed_by_sites_in_the_supercell_eV": {"84": 1.0, "252": 1.12, "84, for the larger cell's form and saddle": 1.53}, "structures": {"about": "The cells are the host's r²SCAN ones. The atoms are those within 4.5 Å of the guest, in Å from it, as r²SCAN relaxed them. The saddle needn't lie beside the lowest form.", "space_group": "P2/m (10)", "conventional_cell_ang": [[5.758, 0.0, 0.0], [0.0, 3.296, 0.0], [-2.003, 0.0, 8.598]], "supercell_ang": [[7.76, 9.887, -8.598], [7.76, -9.887, -8.598], [-9.513, 9.887, -8.598]], "lowest_form": ["Br 0.00 0.00 0.00", "Zn 0.16 -0.10 2.35", "In -1.03 1.87 -1.50", "In 2.11 0.10 -1.59", "In -0.98 -1.73 -1.79", "O -1.00 1.71 2.20", "O -1.23 -1.61 2.24", "O 2.15 0.29 2.11", "O -1.94 0.13 -2.34", "O 1.13 -1.62 -2.41", "O 0.96 1.73 -2.45", "O -0.09 -3.15 -0.36", "O 2.93 -1.38 -0.22", "O -2.88 -1.60 -0.27", "O -2.85 1.78 -0.19", "O 0.00 3.37 -0.32", "O 2.92 1.75 -0.26", "Zn 0.07 -3.09 1.70", "Ga 2.72 -1.55 1.68", "O 1.24 -1.83 2.81", "Ga -2.94 -1.57 1.66", "Zn -0.02 3.32 1.69", "Ga -2.83 1.71 1.78", "Ga 2.95 1.84 1.66", "In 1.97 -3.26 -1.03", "In -3.82 0.09 -1.26", "In 1.93 3.39 -1.30", "O 2.13 -3.40 1.23", "O -3.80 0.08 1.90", "O -0.19 0.09 4.27", "O 1.96 3.40 1.96"], "highest_saddle": ["Br 0.00 0.00 0.00", "Zn 0.93 -1.13 1.83", "In -0.27 1.11 -2.21", "O -0.60 1.32 2.18", "O 1.63 -2.08 0.13", "In -0.22 -2.43 -1.29", "O -2.61 1.03 -0.24", "O 0.68 2.70 -0.56", "O -1.28 -0.78 -2.48", "Zn 0.60 2.61 1.40", "Ga -2.34 1.02 1.64", "In 2.65 -0.81 -1.31", "O -2.21 -2.37 -0.28", "O 1.81 0.87 -2.57", "O -0.44 -2.51 2.04", "In -3.16 -0.68 -1.39", "O 2.84 -0.72 2.02", "O 3.53 0.90 -0.26", "Ga -2.26 -2.36 1.67", "O -3.14 -0.71 1.88", "O 1.61 -2.33 -2.56", "O 0.52 -0.71 3.82", "In 2.60 2.58 -1.41", "O -1.41 2.78 -2.54", "Ga 3.56 0.98 1.68", "O 2.57 2.60 1.81", "Ga -0.44 1.00 4.06", "O 0.62 -4.27 -0.45", "Zn 0.68 -4.05 1.49", "In -3.25 2.64 -1.40", "Ga 3.49 -2.39 1.38"]}, "notes_on_the_results": {"doubts": ["r²SCAN's barrier changed by -0.40 eV from the smaller supercell to the larger, so it may not be converged in the cell's size.", "In r²SCAN another form that isn't compact lies up to 0.2 eV below the one that the barrier counts from. It isn't the zero here, so the barrier may be too low by that much, or the defect may break up before it travels."]}, "warnings_in_any_run_including_those_set_aside": {"cutoff_below_recommended": "The cutoff of 420 eV is below the recommended 500 eV.", "neb_end_point": "The first end point has a residual force of 0.618 eV/Å, so the barrier from this end point is underestimated.", "lost_moment": "An atom or the cell lost its initial magnetic moment."}, "run_times": ["a first look at one charge, with several r²SCAN relaxations side by side, in our DFT code (85 atoms): 280 s on 16 vCPUs (AMD EPYC).", "a stretch of the search, which is many r²SCAN relaxations and elastic bands, in our DFT code, 7 runs (85 to 253 atoms): 4,471 to 7,031 s each on 16 vCPUs (AMD EPYC).", "r²SCAN single point, in our DFT code, 2 runs (85 atoms): 19 to 20 s each on 16 vCPUs (AMD EPYC).", "r²SCAN single point, at the higher cutoff and on the finer mesh, in our DFT code, 7 runs (253 atoms): 311 to 344 s each on 16 vCPUs (AMD EPYC).", "relaxations in r²SCAN and then in HSE06, in our DFT code, 3 runs (85 atoms): 75 to 81 s each on 16 vCPUs (AMD EPYC).", "elastic bands in r²SCAN and then in HSE06, with their ends' relaxations, in our DFT code, 4 runs (85 atoms): 354 to 530 s each on 16 vCPUs (AMD EPYC).", "HSE06 single point, in our DFT code (85 atoms): 52 s on 16 vCPUs (AMD EPYC).", "r²SCAN single points that test a closed shell against spin-polarised states, in our DFT code (253 atoms): 673 s on 16 vCPUs (AMD EPYC).", "r²SCAN and HSE06 single points that test a closed shell against spin-polarised states, in our DFT code, 2 runs (85 atoms): 204 to 266 s each on 16 vCPUs (AMD EPYC)."]}